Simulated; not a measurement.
{"formula": "SnNbF7", "space_group": "P2_1/m", "property": "Mössbauer parameters", "of": {"nucleus": "119Sn"}, "method": {"name": "r²SCAN+rVV10", "program": "dft", "known_error": "In our tests its isomer shifts missed 27 measured ones by 0.12 mm/s on average, and its splittings were typically a quarter off, and too large for tin(II)."}, "notes": ["The parameters are for atoms at rest. Velocities are for the γ ray of 23.87 keV. The splitting has the sign of eQVzz, for the excited level's tabulated quadrupole moment Q of −132 mb (Stone, IAEA, INDC(NDS)-0833, 2021).", "The isomer shift is against CaSnO₃ or SnO₂, from the density at the nucleus by a straight line that is fitted to the measured shifts of 27 sites. How well it ranks similar crystals hasn't been tested.", "Spin–orbit coupling is left out, which can move the gradients at and beside Sn. In our tests it moved some heavy elements' by next to nothing, and Bi's in Bi₂Se₃ by over half.", "The remaining notes are on the crystal's structure and ground state.", "The gap of a halide in r²SCAN+rVV10 is typically 25 to 35% too narrow, by our tests."], "values": {"sites": {"Sn": {"isomer_shift_mm_per_s": 4.38, "quadrupole_splitting_mm_per_s": 0.81, "Vzz_1e21_V_per_m2": -9.4, "asymmetry": 0.45, "Vzz_axis": "at 27° to its shortest bond (to F)"}}}, "structure": {"cell": {"a": 4.877, "b": 7.264, "c": 6.731, "beta": 93.69}, "sites": [["Sn", "2e", 0.0503, 0.25, 0.1698], ["Nb", "2e", 0.5428, 0.25, 0.7015], ["F", "2e", 0.3773, 0.25, 0.4175], ["F", "2e", 0.404, 0.25, 0.9849], ["F", "2e", 0.8494, 0.25, 0.5447], ["F", "4f", 0.2014, 0.571, 0.1486], ["F", "4f", 0.3193, 0.0399, 0.6942]], "relaxed_in": "r²SCAN+rVV10", "starting_structure": "a guess, made by putting other elements into another crystal's structure, and relaxing or resizing it with learned potentials"}, "ground_state": {"method": "r²SCAN+rVV10", "program": "dft", "energy_above_hull_meV_per_atom": 0, "magnetic_order": "none"}, "notes_on_the_results": {"notes": ["By Löwdin's projections, Sn's valence shell holds 1.88 s and 0.90 p electrons, of which the p orbital along the axis of Vzz holds 0.34 electrons, and the two across it 0.28 each on average. These counts move charge from anions to cations, so they compare only between sites with like neighbours, and to about 0.03 electron. In our tests an imbalance of under 0.2 electron followed the gradient poorly. In a few test crystals an s electron was worth about +3.6 mm/s of shift, and a p electron −0.4."]}, "run_times": {"this_property": ["r²SCAN+rVV10 single point with electric field gradients (18 atoms, 168 k-points): 10 s on 16 vCPUs (AMD EPYC).", "r²SCAN+rVV10 single point (18 atoms, 168 k-points): 16 s on 16 vCPUs (AMD EPYC).", "Together these used 6.9 vCPU-minutes."]}}